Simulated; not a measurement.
{"material": "amorphous Co₇₇Si₁₃P₁₀", "nominal_atomic_percent": {"Co": 77.0, "P": 10.0, "Si": 13.0}, "how_its_cells_were_made": "The learned potential PET-OMat-S 1.0 cooled 4 melts of about 100 atoms (starting temperature 1500 to 1800 K) at 17 to 20 K/ps, with its pressure corrected to DFT's, to 45% of their starting temperature, and then to 300 K in a few ps. VASP, in r²SCAN at one k-point, with collinear spin from a ferromagnetic start, then relaxed each glass's atoms and volume at 0 K. So fast a quench leaves more disorder than a real glass has, and the composition may really crystallise or unmix.", "cell": "Number 4 of 4. One cell's values scatter about the glass's.", "atoms_in_the_cell": {"Co": 78, "P": 10, "Si": 13}, "structure": {"method": "A learned potential's quench, relaxed in r²SCAN by VASP.", "cubic_cell_side_angstrom": 10.329, "positions_angstrom": {"Co": [[0.84, 6.41, 3.47], [1.45, 2.2, 1.9], [9.96, 2.26, 5.29], [0.47, 3.97, 0.11], [10.1, 10.25, 5.31], [3.76, 2.88, 4.77], [3.08, 6.77, 2.78], [9.68, 6.09, 9.9], [6.02, 2.37, 3.63], [8.64, 3.99, 8.97], [10.23, 7.52, 5.46], [0.1, 4.81, 5.17], [8.47, 5.96, 6.19], [3.95, 2.57, 2.07], [4.93, 2.22, 9.93], [7.27, 2.26, 6.21], [8.83, 5.91, 3.67], [5.5, 6.77, 2.57], [0.36, 10.06, 1.28], [8.05, 8.34, 5.56], [4.88, 5.96, 8.61], [1.87, 1.03, 4.54], [2.7, 3.4, 10.31], [8.24, 10.11, 1.73], [0.1, 5.15, 7.79], [1.08, 1.17, 7.08], [1.72, 9.36, 6.17], [7.51, 8.83, 8.02], [6.31, 6.92, 6.86], [3.98, 7.47, 6.74], [2.11, 4.5, 2.19], [4.88, 2.67, 7.09], [6.86, 4.62, 2.64], [5.67, 8.24, 4.68], [4.05, 4.91, 6.51], [9.88, 7.76, 1.77], [9.23, 10.32, 9.67], [1.36, 7.51, 7.58], [1.27, 8.92, 3.65], [1.74, 6.26, 0.57], [10.08, 1.03, 3.13], [7.85, 6.3, 1.27], [8.5, 4.04, 0.93], [8.34, 8.14, 10.19], [0.36, 8.22, 9.75], [9.83, 9.38, 7.42], [3.12, 1.58, 8.44], [4.56, 4.61, 3.3], [6.69, 4.58, 7.25], [5.92, 0.74, 1.66], [5.39, 8.3, 8.97], [2.53, 5.0, 4.55], [4.62, 10.04, 10.29], [5.82, 0.61, 8.11], [6.56, 5.97, 4.69], [6.36, 4.31, 9.96], [7.49, 1.91, 10.24], [7.47, 6.29, 8.85], [3.55, 0.93, 6.25], [3.4, 9.54, 7.93], [2.39, 9.56, 10.29], [9.95, 3.59, 2.96], [2.02, 3.28, 6.36], [4.45, 9.06, 2.56], [2.28, 7.35, 5.1], [8.08, 3.8, 4.51], [9.16, 1.7, 7.97], [2.58, 0.11, 2.33], [8.01, 2.24, 2.44], [7.56, 7.79, 3.14], [3.55, 9.38, 4.78], [1.04, 1.4, 9.83], [5.76, 0.52, 5.36], [3.97, 7.66, 0.7], [2.35, 5.22, 8.65], [7.96, 0.8, 4.3], [6.32, 8.56, 1.19], [4.19, 5.03, 0.98]], "P": [[1.84, 8.27, 1.6], [4.34, 6.46, 4.69], [6.5, 9.78, 3.33], [6.05, 2.99, 1.41], [6.88, 2.65, 8.33], [4.18, 3.93, 8.74], [1.76, 5.67, 6.47], [1.44, 3.15, 4.07], [3.05, 1.3, 0.5], [1.18, 9.92, 8.57]], "Si": [[5.51, 9.14, 6.76], [4.24, 0.94, 3.67], [3.07, 7.45, 9.02], [5.8, 3.86, 5.26], [9.33, 9.09, 3.58], [7.98, 0.18, 6.59], [0.94, 3.1, 8.4], [9.34, 7.27, 7.87], [5.9, 6.53, 0.22], [9.63, 1.9, 0.83], [8.99, 3.77, 6.71], [10.11, 5.46, 1.7], [6.95, 10.07, 9.94]]}}, "density": {"method": "The volume that VASP's r²SCAN gave after the learned potential's quench.", "known_error": "Against 31 measured amorphous metals it was 3% high on average, and its root-mean-square error in a change was 9%.", "g_per_cm3": 7.94}}